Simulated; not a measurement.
{"formula": "Ta5S8", "space_group": "P6_3/mmc", "property": "electric field gradients and quadrupole couplings", "method": {"name": "r²SCAN", "program": "dft", "known_error": "In our tests on 74 crystals, none a known magnet or with a U, 83 quadrupole couplings lay typically 10% from the measured ones, but small ones can be far off, and in four salts with nearly degenerate d orbitals Fe's Mössbauer splittings were mostly 1.6 to 3 times too large."}, "notes": ["The gradients are for atoms at rest. Vzz is the tensor's principal value of largest size. A coupling is the size of eQVzz/h, for the isotope's tabulated quadrupole moment Q (Stone, IAEA, INDC(NDS)-0833, 2021). A site's number counts its element's sites in the structure's order.", "Spin–orbit coupling is left out, which can move the gradients at and beside Ta. In our tests it moved some heavy elements' by next to nothing, and Bi's in Bi₂Se₃ by over half.", "The gradients are those of the magnetic state, whose order, uneven filling of the orbitals or slight distortion can give a site a gradient or an asymmetry that the structure's symmetry forbids. Where it makes a site's atoms differ, the largest is given. An NQR line leaves out the hyperfine field of that order, which would split it.", "The remaining notes are on the crystal's structure and ground state.", "The magnetic orders were compared without spin–orbit coupling, which is strong on Ta, and can change which is lowest.", "r²SCAN can give a metal moments that are too large, or that the real one lacks, and can choose the wrong order."], "caution": "Some of these results are doubtful; see the notes after them.", "values": {"sites": {"Ta1": {"Vzz_1e21_V_per_m2": -9.77, "asymmetry": 0.0, "isotope": "181Ta", "quadrupole_coupling_size_MHz": 749, "highest_NQR_line_MHz": 160}, "Ta2": {"Vzz_1e21_V_per_m2": -8.69, "asymmetry": 0.0, "isotope": "181Ta", "quadrupole_coupling_size_MHz": 666, "highest_NQR_line_MHz": 143}, "Ta3": {"Vzz_1e21_V_per_m2": -8.05, "asymmetry": 0.42, "isotope": "181Ta", "quadrupole_coupling_size_MHz": 617, "highest_NQR_line_MHz": 130}, "S1": {"Vzz_1e21_V_per_m2": -3.28, "asymmetry": 0.0, "Vzz_axis": "along c", "isotope": "33S", "quadrupole_coupling_size_MHz": 5.5, "highest_NQR_line_MHz": 2.75}, "S2": {"Vzz_1e21_V_per_m2": 1.56, "asymmetry": 0.31, "Vzz_axis": "at 20° to its shortest bond (to Ta)", "isotope": "33S", "quadrupole_coupling_size_MHz": 2.62, "highest_NQR_line_MHz": 1.33}}}, "structure": {"cell": {"a": 6.633, "c": 12.581}, "sites": [["Ta", "2a", 0, 0, 0], ["Ta", "2b", 0, 0, 0.25], ["Ta", "6h", 0.4948, 0.9896, 0.25], ["S", "4f", "1/3", "2/3", 0.1233], ["S", "12k", 0.1671, 0.3342, 0.6247]], "relaxed_in": "r²SCAN", "starting_structure": "a guess, made by putting other elements into another crystal's structure, and relaxing or resizing it with learned potentials"}, "ground_state": {"method": "r²SCAN", "program": "dft", "energy_above_hull_meV_per_atom": 0, "magnetic_order": "ferromagnetic"}, "notes_on_the_results": {"notes": ["By Löwdin's projections, S1's p orbital along the axis of Vzz holds 1.56 electrons, and the two across it 1.45 each on average; S2's p orbital along the axis of Vzz holds 1.47 electrons, and the two across it 1.51 each on average. These counts move charge from anions to cations, so they compare only between sites with like neighbours, and to about 0.03 electron. In our tests an imbalance of under 0.2 electron followed the gradient poorly.", "At Ta1, Ta2 and Ta3, a coarser mesh of k-points may change the gradient by up to a quarter, or by 0.04 × 10²¹ V/m² where it is small.", "The remaining notes are on the crystal's structure and ground state.", "Only estimates put some other structures of this formula higher, so one may still be lower. They rest partly on a stored DFT result in the DFT code's r²SCAN+rVV10, shifted by a fit to the scale of the DFT code's r²SCAN, and partly on a structure that a learned potential relaxed, and DFT didn't."]}, "run_times": {"this_property": ["r²SCAN single point with electric field gradients, 2 runs (26 atoms, spin-polarised): 33 s (196 k-points) and 50 s (256 k-points) on 16 vCPUs (AMD EPYC).", "r²SCAN single point (26 atoms, 256 k-points, spin-polarised): 52 s on 16 vCPUs (AMD EPYC).", "Together these used 36 vCPU-minutes."]}}